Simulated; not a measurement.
{"fragment": "AlI2", "formula": "AlI2", "face": "Al₃Sc(111)", "about": "Part of a network of reactions for the thermal atomic layer deposition of Al3Sc on itself. The slab was cut from the crystal at rev-vdW-DF2's lattice (a = 4.094 Å), and is 7.3 Å thick, with its lowest 50% of atoms held and Al and Sc outermost. In rev-vdW-DF2 it had the lowest surface energy of 9 endings of 5 low-index faces that aren't polar, each in its smallest cell, at chemical potentials midway between those of the film's equilibria with its two neighbouring solids. In rev-vdW-DF2's tests of this slab with Cl, CO and an adatom, a finer k-mesh than the energies' moved an energy of adsorption by up to 0.03 eV (2.3%), a wider cell (where the site was the same) by 0.04 eV (2.8%), and more held layers by 0.11 eV (7.6%), where the percentages are of those energies' mean size.", "method": "Plane-wave PAW DFT. rev-vdW-DF2 made the structures and vibrations, from starts that learned potentials proposed, and r²SCAN+rVV10, optB88-vdW and RPBE are single points on those structures. optB88-vdW is close kin to rev-vdW-DF2, so their agreement shows little, and RPBE has no dispersion, so it binds large fragments too weakly. A star marks what is adsorbed. Each fragment is alone in its cell on a clean face, where a film that grows is crowded and rough. Energies are electronic, with no zero-point energy unless they say so. The slab is Al48Sc16, with its lowest 32 atoms held, in a cell of 1.16 nm² by 25 Å, with a dipole correction. Its k-mesh is 2×2 shifted for structures and 3×3 shifted for energies, which are extrapolated from a Gaussian smearing of 0.2 eV. Each energy had a search for lower electronic states. rev-vdW-DF2's also tested for a magnet, and the other methods have spin only where it found one. Free molecules and solids were relaxed in rev-vdW-DF2 too, in cells and meshes of their own, and each method has one cutoff for them and the slab. Atoms count as bonded within 1.22 times the sum of their covalent radii plus 0.1 Å, and hollows of different stacking aren't told apart. Wavenumbers are with the slab held still, so by the reduced mass the stretch of a bond to one of its atoms is too low, by up to about half where that atom is much the lighter.", "search": "The learned potential PET-MAD relaxed 112 starts, which were made by docking it at random sites. It then tried 64 changes to the lowest. Another learned potential relaxed 144 more starts. DFT relaxed 5 of the proposed structures.", "known_errors": ["Against 9 binding energies of H, O and small molecules on Ru, Rh and Ir, derived from measurements, the mean absolute error was 0.33 eV (29% of the mean size) in rev-vdW-DF2, 0.49 (43%) in r²SCAN+rVV10, 0.33 (29%) in optB88-vdW and 0.29 (25%) in RPBE. In rev-vdW-DF2, all of them were too strong. RPBE's error is mostly that of NH₃ and two alkanes, which it binds too weakly or not at all. In rev-vdW-DF2, 7 differences between them of over 0.2 eV (0.61 on average) were 25% off, and 100% had the right sign. So rev-vdW-DF2 missed our pass mark (0.2 eV and 25%, with differences under 50% off and 85% right in sign). Trends between faces are barely tested. No measured case had a halogen, a precursor or a large ligand, or was on Mo or a compound.", "In all 26 whole reactions that were checked against tabulated enthalpies (of metal halides, carbonyls and RuO₄), all four methods put the way from the gaseous precursor to the film too far uphill, by a mean 1.6 to 1.9 eV a molecule (47% to 57% of the mean size). Their spread doesn't show this error, and how it's shared among the steps is unknown.", "A random 75 early fragments were searched again, about three times as hard and from another seed. In rev-vdW-DF2 that found a state over 0.1 eV lower (3% of a mean formation energy) in 6 of them, by at most 0.8 eV. The larger ones among them had had about 50 to 65 starts on PET-MAD, where later ones have 112."], "first_starts_that_became_something_else_on_PET-MAD": {"AlI* + I*": 11, "Al* + 2 I*": 3}, "formation_energy_eV": {"reaction": "Al(solid) + 2 HI(g) → AlI2* + H2(g)", "rev-vdW-DF2": -3.38, "r²SCAN+rVV10": -3.46, "optB88-vdW": -3.57, "RPBE": -2.56, "range": "1.01 eV, 31% of their mean size (0.19 eV without RPBE)", "signs": "agree"}, "in_rev-vdW-DF2": {"bonded": "Al to 2 Al and 1 Sc; I to 1 Sc (×2)", "bonds_to_the_slab_Å": {"Al1–Al(s)": [2.59, 2.63], "Al1–Sc(s)": [2.99], "I2–Sc(s)": [3.18], "I3–Sc(s)": [3.17]}, "own_bonds_Å": {"Al1–I2": 2.67, "Al1–I3": 2.62}, "bader_charge_e": -0.73, "bader_charges_e": {"Al1": 0.65, "I2": -0.67, "I3": -0.7}, "work_function_eV": {"clean": 4.43, "with_it": 4.52}, "d_band_centre_of_the_bonded_atoms_when_clean_eV": 1.95, "largest_move_of_a_slab_atom_Å": 0.34, "wavenumbers_cm-1": "26 27 35 50 52 85 168 280 294", "poses_and_their_eV_above_it_on_the_structures_mesh": [["Al to 2 Al and 1 Sc; I to 1 Sc (×2)", 0.0], ["Al to 2 Al and 1 Sc; I to 1 Sc", 0.02], ["Al to 2 Al and 1 Sc; I to 1 Sc", 0.05], ["Al to 3 Al; I to 1 Sc (×2)", 0.15]], "structure_Å": "Al1 0.00 0.00 1.87; I2 -2.44 -0.42 2.85; I3 1.98 -1.14 3.16; Sc(s) 2.07 -1.06 -0.01; Al(s) -0.77 -1.27 -0.30; Al(s) 0.72 1.59 -0.05; Sc(s) -3.62 -1.03 -0.05"}, "run_times": ["a search for a fragment's poses with the learned potential PET-MAD (67 atoms): 286 s on 16 vCPUs (AMD EPYC).", "relaxations with a learned potential, and not DFT (67 atoms): 11 s on one shared H100.", "rev-vdW-DF2 relaxation of a slab, 6 runs (64 to 67 atoms): 17 to 133 s each on 16 vCPUs (AMD EPYC).", "rev-vdW-DF2 single point on a slab, with a search for lower electronic states, 4 runs (64 to 67 atoms): 14 to 254 s each on 16 vCPUs (AMD EPYC).", "r²SCAN+rVV10 single point on a slab, with a search for lower electronic states, 2 runs (64 to 67 atoms): 59 to 109 s each on 16 vCPUs (AMD EPYC).", "optB88-vdW single point on a slab, with a search for lower electronic states, 2 runs (64 to 67 atoms): 23 to 41 s each on 16 vCPUs (AMD EPYC).", "RPBE single point on a slab, with a search for lower electronic states, 2 runs (64 to 67 atoms): 12 to 26 s each on 16 vCPUs (AMD EPYC).", "rev-vdW-DF2 force constants of an adsorbate by finite differences in the DFT code (67 atoms): 192 s on 16 vCPUs (AMD EPYC)."]}